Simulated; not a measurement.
{"guest": "Cl", "face": "C54-TiSi₂(131)", "about": "Cl on the face and between the atoms under it. That bears on whether it gathers at the face of a growing film of TiSi2, or is buried in it. The face was cut from the crystal with a = 4.81, b = 8.27, c = 8.54 Å, with Si and Ti outermost.", "coverage": "1 Cl atom in the cell, or 1.4 on each nm²", "method": "Plane-wave PAW DFT in VASP 6.6.1, with its usual datasets at 450 eV. rev-vdW-DF2 made the structures, from the proposals of the learned potential PET-MAD. RPBE, BEEF-vdW and r²SCAN+rVV10 are single points on those, with all lengths scaled to each one's own lattice. The face is an ideal one, in a small cell with no other defect, and energies are electronic unless they say otherwise. The slab is Ti20Si40, 9.8 Å thick with its lowest 18 atoms held, in a cell of 0.74 nm² by 23.3 Å. Its k-mesh is 3×2 shifted for structures and 4×4 shifted for energies, which are extrapolated from a Gaussian smearing of 0.2 eV, and have a dipole correction. The slab's runs have no spin, and each state was tested for a magnet from one start in rev-vdW-DF2. Against rev-vdW-DF2's, lengths are +0.7% in RPBE, -0.1% in BEEF-vdW, -0.4% in r²SCAN+rVV10. A depth is measured from the surface that a ball of radius 4 Å traces as it rolls over the film's nuclei. An atom is on the face where that is negative, shallow down to 2.15 Å, and deep from there to 4.3 Å.", "search": "PET-MAD relaxed 224 starts of the atom, on the face and under it, and found 11 minima that leave the other atoms on their sites. DFT relaxed the lowest few of each zone, and also started in up to three shallow holes where PET-MAD has no minimum. A zone's state is the lowest that ended there. Any structure in which whole planes of the film had slid was set aside, even if lower, since these values are for the unfaulted film. PET-MAD then tried 96 bands between near minima, and 48 pushes of the atom. A top is the highest saddle that DFT converged on the lowest route that was found between two states, and was followed down on both sides. A route may begin at any site on the face whose depth is less than −0.8 Å, since moves along the face are taken to be easier. A lower state or route may exist, and a hop this near the face needn't have the bulk's barrier. Last, as a test, each buried state with a film atom over 0.6 Å off its clean site was shaken at random, by about 0.08 Å an atom, and relaxed again. One such shake can miss an unstable state.", "known_errors": ["Our check against measurements, mostly quoted ones, had only lone atoms in pure metals, with no halogen and only two on a lattice site. It added the interstitials' zero-point energies. For the deepest H's energy against the enthalpy of solution in the bulk, in 14 cases (H), rev-vdW-DF2 was off by a mean 0.11 eV (24% of their mean size), and by 21% in the changes between them, which met our mark. The first figure is 42% in RPBE, 52% in BEEF-vdW and 23% in r²SCAN+rVV10. For the face's state against the deepest, beside the enthalpy of segregation, in 15 cases (C, S, Si and H), rev-vdW-DF2 was off by a mean 0.29 eV (23% of their mean size), and by 56% in the changes between them, which missed our mark. The first figure is 25% in RPBE, 25% in BEEF-vdW and 30% in r²SCAN+rVV10. Those on a lattice site were off by 0.70 eV (50%) and 0.75 eV (79%), against measurements that we had marked beforehand as weak.", "For the barriers against measured ones, most of which are of diffusion in the bulk and were set beside the inner hop's, in 15 cases (C, H, N and O), rev-vdW-DF2 was off by a mean 0.24 eV (18% of their mean size), and by 34% in the changes between them, which missed our mark. The first figure is 17% in RPBE, 19% in BEEF-vdW and 19% in r²SCAN+rVV10.", "In random samples, the differences between a case's states and tops moved by a mean 0.01 eV (1% of their mean size) and at most 0.10 eV, in 174 cases, with two more k-points each way in rev-vdW-DF2. Lone atoms' formation energies then moved by a mean 0.01 eV (1% of their mean size) and at most 0.14 eV, in 171 cases. The Bader charges' grid wasn't tested.", "Our DFT code, a second code with its own datasets, differed on the energies between states and tops by a mean 0.02 eV (1% of their mean size) and at most 0.14 eV, in 122 cases, and in r²SCAN+rVV10 by a mean 0.02 eV (1% of their mean size) and at most 0.15 eV, in 122 cases. It didn't repeat the formation energies.", "On lattice sites, a larger slab moved those differences in rev-vdW-DF2 by a mean 0.11 eV (13% of their mean size) and at most 0.53 eV, in 18 cases, and the formation energies by a mean 0.09 eV (5% of their mean size) and at most 0.59 eV, in 20 cases.", "Between the atoms, a larger slab moved those differences in rev-vdW-DF2 by a mean 0.08 eV (4% of their mean size) and at most 0.37 eV, in 9 cases, and the formation energies by a mean 0.05 eV (4% of their mean size) and at most 0.20 eV, in 9 cases.", "With three times the starts, on the same potential, 1 of 119 states and 1 of 15 tops were new or over 0.05 eV lower."], "states": {"on the face": {"formation_energy_eV": {"from": "HCl less ½ H2, in the gas", "rev-vdW-DF2": -2.02, "RPBE": -1.66, "BEEF-vdW": -1.93, "r²SCAN+rVV10": -2.08, "range": "0.42 eV, 22% of their mean size", "signs": "agree"}, "in_rev-vdW-DF2": {"depth_Å": -2.23, "height_over_the_clean_face's_outermost_atoms_Å": 2.35, "nearest_neighbours_Å": {"Ti": [2.23]}, "bader_charge_e": -0.58, "largest_move_of_a_film_atom_Å": 0.17, "strain_energy_of_the_film_without_its_guests_on_the_structures_mesh_eV": 0.12, "wavenumbers_cm-1": "27 44 305", "it_and_its_neighbours_Å": "Cl 0.00 0.00 2.35; Ti -0.04 0.08 0.12"}}, "shallow": "No minimum was found that leaves the other atoms on their sites. DFT's starts there ended 3 with one of the film's atoms moved by over 1.5 Å. The lowest structure at that depth, with one of the film's atoms moved by over 1.5 Å, lies +2.84 eV from the state on the face, in rev-vdW-DF2 on the structures' mesh.", "deep": {"formation_energy_eV": {"from": "HCl less ½ H2, in the gas", "rev-vdW-DF2": 4.35, "RPBE": 4.97, "BEEF-vdW": 4.92, "r²SCAN+rVV10": 4.67, "range": "0.62 eV, 13% of their mean size", "signs": "agree"}, "energy_over_that_on_the_face_eV": {"rev-vdW-DF2": 6.37, "RPBE": 6.63, "BEEF-vdW": 6.85, "r²SCAN+rVV10": 6.75, "range": "0.48 eV, 7% of their mean size", "signs": "agree"}, "in_rev-vdW-DF2": {"depth_Å": 3.61, "height_over_the_clean_face's_outermost_atoms_Å": -3.53, "nearest_neighbours_Å": {"Ti": [2.27, 2.47], "Si": [2.34, 2.37]}, "bader_charge_e": -0.88, "largest_move_of_a_film_atom_Å": 1.5, "strain_energy_of_the_film_without_its_guests_on_the_structures_mesh_eV": 4.13, "wavenumbers_cm-1": "188 202 377", "it_and_its_neighbours_Å": "Cl 0.00 0.00 -3.53; Ti -0.23 -0.66 -1.38; Si 1.56 -0.01 -5.27; Si -1.88 0.29 -4.94; Ti -0.25 -1.89 -5.10"}}}, "barriers": {"rates": "By transition-state theory for one atom, at kT/h over the highest in free energy of the top and the two states, with no tunnelling or count of equivalent paths. Only that atom vibrates, harmonically and as in rev-vdW-DF2, with modes under 50 cm⁻¹ raised to that. At a top it has the two modes across its own motion.", "°C": [200, 300, 400], "from the face to the deep state": {"route": "PET-MAD's route has 9 saddles, of which DFT tried the highest 2. DFT tried the tops of 3 routes.", "inward": {"barrier_eV": {"rev-vdW-DF2": 6.42, "RPBE": 6.69, "BEEF-vdW": 6.9, "r²SCAN+rVV10": 6.85, "range": "0.48 eV, 7% of their mean size"}, "rev-vdW-DF2_zero_point_change_to_the_top_eV": 0.01, "rev-vdW-DF2_prefactor_at_300_°C_per_s": "3.9e+11", "log10_rate_constant_per_s": {"rev-vdW-DF2": [-56.9, -45.0, -36.6], "RPBE": [-59.8, -47.3, -38.6], "BEEF-vdW": [-62.0, -49.2, -40.1], "r²SCAN+rVV10": [-61.4, -48.7, -39.8], "range": [5.1, 4.2, 3.5]}}, "outward": {"no_single_barrier_or_rate": "On PET-MAD the route passes a minimum 4.6 eV under this state, at a depth of -1.4 Å, from which it has to climb 2.8 eV. If it is that deep, it would hold the atom, and the top's height wouldn't give the time that this way takes.", "top_over_this_state_eV": {"rev-vdW-DF2": 0.05, "RPBE": 0.07, "BEEF-vdW": 0.05, "r²SCAN+rVV10": 0.1, "range": "0.05 eV, of values near zero"}}, "top_in_rev-vdW-DF2": {"depth_Å": 3.45, "height_over_the_clean_face's_outermost_atoms_Å": -3.5, "nearest_neighbours_Å": {"Ti": [2.27, 2.53], "Si": [2.37, 2.37]}, "bader_charge_e": -0.86, "largest_move_of_a_film_atom_Å": 1.63, "strain_energy_of_the_film_without_its_guests_on_the_structures_mesh_eV": 4.34, "wavenumbers_cm-1": "190 366", "it_and_its_neighbours_Å": "Cl 0.00 0.00 -3.50; Ti -0.20 -0.76 -1.37; Si -1.84 0.18 -4.97; Si 1.60 -0.09 -5.25; Ti -0.20 -1.96 -5.08"}, "minima_on_its_two_sides_in_rev-vdW-DF2": {"outer": {"is": "with one of the film's atoms moved by over 1.5 Å", "depth_Å": 3.2, "eV_against_the_top_on_the_structures_mesh": -0.18}, "inner": {"is": "deep", "depth_Å": 3.62, "eV_against_the_top_on_the_structures_mesh": -0.06}}}}, "doubts": ["Some of these results are doubtful; see the notes after them."], "notes_on_the_results": {"doubts": ["The deep state has one of the film's atoms 1.5 Å off its site, so its energy includes that rearrangement.", "The deep state isn't the lowest that was found. A structure with one of the film's atoms moved by over 1.5 Å lies 3.40 eV lower, in rev-vdW-DF2 on the structures' mesh, and such structures weren't sought for themselves.", "The top before the deep state is mainly a motion of other atoms than the one that goes in, so its prefactors are rough."]}, "run_times": ["rev-vdW-DF2 single points on a crystal at several volumes in VASP (6 atoms): 784 s on 16 vCPUs (AMD EPYC).", "RPBE single points on a crystal at several volumes in VASP (6 atoms): 281 s on 16 vCPUs (AMD EPYC).", "BEEF-vdW single points on a crystal at several volumes in VASP (6 atoms): 917 s on 16 vCPUs (AMD EPYC).", "r²SCAN+rVV10 single points on a crystal at several volumes in VASP (6 atoms): 1,004 s on 16 vCPUs (AMD EPYC).", "a search with the learned potential PET-MAD, 5 runs (60 to 61 atoms): 23 to 7,921 s each on 16 vCPUs (AMD EPYC, Intel Xeon).", "rev-vdW-DF2 relaxation of a slab in VASP, with the learned potential PET-MAD choosing the steps, 15 runs (60 to 61 atoms): 466 to 8,669 s each on 16 vCPUs (AMD EPYC, Intel Xeon).", "rev-vdW-DF2 single point on a slab in VASP, with Bader's charges by critic2, 4 runs (60 to 61 atoms): 569 to 1,517 s each on 16 vCPUs (AMD EPYC, Intel Xeon).", "RPBE, BEEF-vdW and r²SCAN+rVV10 single points on a slab in VASP, 4 runs (60 to 61 atoms): 2,307 to 7,956 s each on 16 vCPUs (AMD EPYC, Intel Xeon).", "rev-vdW-DF2 test for spin in VASP (60 atoms): 1,679 s on 16 vCPUs (Intel Xeon).", "rev-vdW-DF2 test for spin, force constants of a guest, and single point without it in VASP, 3 runs (61 atoms): 2,518 to 3,907 s each on 16 vCPUs (AMD EPYC).", "rev-vdW-DF2 search for a saddle in VASP, with the learned potential PET-MAD choosing the steps, 4 runs (61 atoms): 1,140 to 2,845 s each on 16 vCPUs (AMD EPYC, Intel Xeon).", "rev-vdW-DF2 relaxations from a saddle's two sides in VASP, with the learned potential PET-MAD choosing the steps, 2 runs (61 atoms): 1,450 to 2,332 s each on 16 vCPUs (AMD EPYC, Intel Xeon).", "rev-vdW-DF2 band between two minima in VASP, with the learned potential PET-MAD choosing the steps (61 atoms): 17,869 s on 32 vCPUs (Intel Xeon).", "rev-vdW-DF2 relaxation of a molecule, and its single points in four functionals, in VASP, 2 runs (2 atoms): 132 to 182 s each on 16 vCPUs (AMD EPYC)."]}